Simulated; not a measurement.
{"formula": "BaVSi2O7", "space_group": "Cmcm", "property": "electric field gradients and quadrupole couplings", "method": {"name": "r²SCAN+U (U = 1 eV on V)", "program": "dft", "known_error": "In our tests on 74 crystals, none a known magnet or with a U, 83 quadrupole couplings lay typically 10% from the measured ones, but small ones can be far off, and in four salts with nearly degenerate d orbitals Fe's Mössbauer splittings were mostly 1.6 to 3 times too large."}, "notes": ["The gradients are for atoms at rest. Vzz is the tensor's principal value of largest size. A coupling is the size of eQVzz/h, for the isotope's tabulated quadrupole moment Q (Stone, IAEA, INDC(NDS)-0833, 2021). A site's number counts its element's sites in the structure's order.", "The gradients are those of the magnetic state, whose order, uneven filling of the orbitals or slight distortion can give a site a gradient or an asymmetry that the structure's symmetry forbids. Where it makes a site's atoms differ, the largest is given. An NQR line leaves out the hyperfine field of that order, which would split it.", "The remaining notes are on the crystal's structure and ground state.", "The crystal's relaxation began in space group Ama2 with 22 atoms in the primitive cell, and ended within 0.03 Å of the higher symmetry of space group Cmcm.", "r²SCAN+U can choose the wrong magnetic order, or give one to a crystal that really has none.", "A U can give moments to a compound with one d electron that really has none, as it does the metal SrVO₃, and VO₂, whose ions really pair."], "caution": "The crystal's structure or ground state is in some doubt; see the notes after the results.", "structure": {"cell": {"a": 5.357, "b": 15.298, "c": 7.099}, "sites": [["Ba", "4c", 0, 0.2933, 0.25], ["V", "4c", 0, 0.6047, 0.25], ["Si", "8f", 0, 0.1038, 0.5237], ["O", "4a", 0, 0, 0], ["O", "4c", 0, 0.5003, 0.25], ["O", "4c", 0, 0.869, 0.25], ["O", "16h", 0.2498, 0.1472, 0.0624]], "relaxed_in": "r²SCAN+U (U = 1 eV on V)", "starting_structure": "a calculated one from the Materials Project"}, "values": {"sites": {"Ba": {"Vzz_1e21_V_per_m2": -9.1, "asymmetry": 0.01, "isotope": "137Ba", "quadrupole_coupling_size_MHz": 51.9, "highest_NQR_line_MHz": 26.0}, "V": {"Vzz_1e21_V_per_m2": 8.02, "asymmetry": 0.06, "Vzz_axis": "along b (towards a neighbouring O)", "isotope": "51V", "quadrupole_coupling_size_MHz": 10.1, "highest_NQR_line_MHz": 2.16}, "Si": {"Vzz_1e21_V_per_m2": 2.48, "asymmetry": 0.72}, "O1": {"Vzz_1e21_V_per_m2": 9.67, "asymmetry": 0.17, "isotope": "17O", "quadrupole_coupling_size_MHz": 5.98, "highest_NQR_line_MHz": 1.78}, "O2": {"Vzz_1e21_V_per_m2": -0.37, "asymmetry": 0.73, "isotope": "17O", "quadrupole_coupling_size_MHz": 0.229, "highest_NQR_line_MHz": 0.063}, "O3": {"Vzz_1e21_V_per_m2": 8.51, "asymmetry": 0.19, "isotope": "17O", "quadrupole_coupling_size_MHz": 5.27, "highest_NQR_line_MHz": 1.57}, "O4": {"Vzz_1e21_V_per_m2": 5.93, "asymmetry": 0.67, "isotope": "17O", "quadrupole_coupling_size_MHz": 3.67, "highest_NQR_line_MHz": 1.03}}}, "ground_state": {"method": "r²SCAN+U", "program": "dft", "energy_above_hull_meV_per_atom": 0, "magnetic_order": "antiferromagnetic"}, "notes_on_the_results": {"notes": ["By Löwdin's projections, V's d orbitals hold 3.23 electrons, and dxy + dx²−y² − (dxz + dyz)/2 − dz² is +0.31, with z along the axis of Vzz. These counts move charge from anions to cations, so they compare only between sites with like neighbours, and to about 0.03 electron. A positive imbalance makes Vzz more positive, but uneven p orbitals, which aren't counted, often outweigh it.", "The remaining notes are on the crystal's structure and ground state.", "The electrons with a U may settle in several states, and this is the lowest that a search found in this cell."]}, "run_times": {"this_property": ["r²SCAN+U single point with electric field gradients (44 atoms, 72 k-points, spin-polarised): 47 s on 16 vCPUs (AMD EPYC).", "r²SCAN+U single point (44 atoms, 72 k-points, spin-polarised): 51 s on 16 vCPUs (AMD EPYC).", "Together these used 26 vCPU-minutes."]}}